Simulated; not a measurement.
{"formula": "ZrGeO4", "space_group": "I4_1/a", "property": "point defect", "of": {"defect": "Al on Zr's site"}, "method": {"name": "HSE06 supercell at one k-point, with the atoms held where r²SCAN left them after a search in PBEsol, and corrected for its size", "program": "VASP 6.6.1, with our DFT code for the band gap and the permittivities, and pydefect 0.10.1 for the correction", "known_error": "Only two deep acceptors' levels were checked, which were 0.06 and 0.13 eV deeper than measured."}, "notes": ["Charges from +3 to −1 were calculated, in a supercell of 96 atoms whose images lie 9.7 Å apart. There, at one mean-value k-point, away from Γ, VASP relaxed 15 defect structures with PBEsol, and then, with r²SCAN, the best at each charge that the defect held. A relaxation stops, often at its first step in the second functional, once it is predicted to gain under 4 meV more in the first or 8 meV in the second, and that gain is counted. One that runs out of steps may have up to 50 meV left. The size correction (after Kumagai and Oba) uses a static permittivity of 14.5 to 18.4 by axis.", "VASP then ran HSE06 on six of the defect's structures and on the perfect cell, with the atoms held. Those are the states that were stable in r²SCAN or might become so, and the hybrid hasn't tested any other charge. The valence-band top is the perfect cell's highest level, moved by r²SCAN's step from its k-point to the true top, and the gap of 5.8 eV is HSE06's by our DFT code.", "This Al has no valence electron left to give once the defect's charge is −1, so at +3 the further holes are on the host's atoms, some of which may have formed a new bond. Only the nearest neighbours are listed, so longer bonds may be left out.", "The remaining notes are on the crystal's structure and ground state.", "The gap in r²SCAN is typically 20 to 30% too narrow, by our tests."], "caution": "Some of these results are doubtful; see the notes after them.", "values": {"host_band_gap_eV": 5.78, "stable_charges": [3, -1], "transition_levels": [{"charges": "+3/-1", "above_valence_band_eV": 1.29, "below_conduction_band_eV": 4.49}]}, "structure": {"origin_choice": 2, "cell": {"a": 4.872, "c": 10.595}, "sites": [["Zr", "4a", 0, 0.25, 0.125], ["Ge", "4b", 0, 0.25, 0.625], ["O", "16f", 0.172, 0.0166, 0.2935]], "relaxed_in": "r²SCAN", "starting_structure": "a measured one from the Crystallography Open Database"}, "ground_state": {"method": "r²SCAN", "program": "our DFT code", "energy_above_hull_meV_per_atom": 0, "magnetic_order": "none"}, "notes_on_the_results": {"notes": ["As the Fermi level rises through the gap, the defect's charge goes from +3 to −1. (+3/−1) lies 1.29 eV above the valence-band top and 4.49 eV below the conduction-band bottom. It takes more than one electron at once (negative U), and there the charge +2 lies 0.29 eV higher, +1 lies 0.16 eV higher and 0 lies 0.42 eV higher.", "Counting from the valence-band top, the study from r²SCAN's energies, in the same gap, has (+3/−1) at 1.16 eV.", "At a charge of −1, it has 6 O at 1.94 to 2.07 Å, where Zr had 8 O at 2.14 to 2.28 Å (of which 2 O are now 2.62 Å away), and lies 0.3 Å off the site. At a charge of +3, it has 6 O at 1.82 to 2.00 Å, where Zr had 8 O at 2.14 to 2.28 Å (of which 2 O are now 2.77 Å away), and lies 0.6 Å off the site, and one O atom has moved 1.3 Å off its site.", "At a charge of +2, HSE06 leaves a force of 1.6 eV/Å, net of any in the perfect cell, on an atom of a localised state that misses being stable by 0.29 eV, so that state might gain up to some tenths of an eV by relaxing.", "HSE06 often makes so wide a gap too narrow, by a few tenths of an eV or, in the widest, by over 2 eV, so levels may lie further from one edge or both than is given, and one just inside the true gap may be missed."]}, "run_times": {"this_property": ["Our DFT code, r²SCAN single point (12 atoms, 75 k-points): 4 s on 4 vCPUs (Intel Xeon).", "Our DFT code, HSE06 single point with band energies (12 atoms, 4×4×4 k-mesh, bands at 4 k-points): 38 s on 16 vCPUs (AMD EPYC).", "Our DFT code, r²SCAN single point with band energies (12 atoms, 147 k-points, bands at 4 k-points): 8 s on 4 vCPUs (AMD EPYC).", "Our DFT code, r²SCAN DFPT Γ-point phonons, permittivity and Born charges with their ground state (12 atoms, 75 k-points, further k-points of its own for the field's response): 14 s on 16 vCPUs (AMD EPYC).", "pydefect, finite-size charge corrections, 30 runs: 2 to 5 s each on 4 vCPUs, summing to 75 s.", "Its runs, timed or not, include those on the perfect crystal, and the semilocal search for the defect's structures."]}}